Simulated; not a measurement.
{"formula": "MnNiAu", "space_group": "Cmcm", "property": "magnetic moments under pressure", "method": {"name": "r²SCAN, from cells of slightly less and more volume with the shape and atoms relaxed, at 0 K", "program": "dft", "known_error": "In our tests of r²SCAN on three strongly magnetic metals, the net moment's fall with pressure was within 12% of the measured one in two of them, but three times too small in YFe₂, and in 29 crystals whose d ln m/d ln V was 1 or more, another meta-GGA found no magnetic order in half, and typically differed by a factor of two in the rest."}, "notes": ["r²SCAN can give V, Cr or Mn moments that are too large, or that the real metal lacks, and may then make it far too soft. In one test, on ten metals in which a third or more of the atoms were of those elements and had at least 1 μB, three bulk moduli were 24 to 43% below the measured ones, and the rest within 18%.", "The values leave out spin–orbit coupling.", "The remaining notes are on the crystal's structure and ground state.", "r²SCAN can give a metal moments that are too large, or that the real one lacks, and can choose the wrong order.", "r²SCAN's large moments on Mn made several metals' volumes over 5% too large in our tests."], "values": {"log_moment_slope_with_log_volume": 0.4, "hydrostatic_bulk_modulus_GPa": 146}, "structure": {"cell": {"a": 3.82, "b": 11.363, "c": 3.907}, "sites": [["Mn", "4c", 0, 0.1013, 0.25], ["Ni", "4c", 0, 0.7486, 0.25], ["Au", "4c", 0, 0.4094, 0.25]], "relaxed_in": "r²SCAN", "starting_structure": "a calculated one from the Alexandria database"}, "ground_state": {"method": "r²SCAN", "program": "dft", "energy_above_hull_meV_per_atom": 68, "magnetic_order": "antiferromagnetic"}, "notes_on_the_results": {"notes": ["With 2% less and more volume (steps of 0.02 in ln V), and the shape and atoms relaxed, in the same magnetic order, the pressure changes by +3.07 and −2.76 GPa, which is a bulk modulus of 146 GPa. Each 1% of volume changes a by 0.36%, b by 0.34% and c by 0.31%.", "The integral of the spin density's size, which is 1.67 μB per atom, changes by −0.81% when squeezed and by +0.78% when stretched, so d ln m/d ln V is 0.40."]}, "run_times": {"this_property": ["r²SCAN relaxation in a fixed cell, 6 runs (12 atoms, 486 k-points, spin-polarised): from 23 s (2 steps) to 91 s (4 steps) on 16 vCPUs (Intel Xeon), summing to 3.9 min."]}}